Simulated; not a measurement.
{"title": "SiH₂Cl₂(g) → SiHCl₂* + H*, at the two atoms of one dimer (bare Ge and bare Ge) on Ge(001)-2×1, strained by +1.5% in its plane", "sort": "dissociative adsorption", "process": "epitaxy on Ge from the vapour, or its doping, pretreatment or contamination", "equation": "SiH₂Cl₂(g) → SiHCl₂* + H*", "surface": "Ge(001)-2×1, strained by +1.5% in its plane: rows of dimers, eight to a cell. It is clean. The site is the two atoms of one dimer (Ge and Ge), which are bare. In the equation, * marks a group on the surface.", "molecules": ["dichlorosilane"], "series": [{"series": "dissociative adsorption, as the strain changes (reaction: SiH₂Cl₂(g) → SiHCl₂* + H*; crystal: Ge; face: (001)-2×1; cover of the other sites: none; at the two atoms of one dimer (bare Ge and bare Ge))", "what_changes": "the strain", "here": "strained by +1.5% in its plane"}, {"series": "dissociative adsorption, as the crystal changes (reaction: SiH₂Cl₂(g) → SiHCl₂* + H*; face: (001)-2×1; cover of the other sites: none; site: the two atoms of one dimer; strain: strained by +1.5% in its plane)", "what_changes": "the crystal", "here": "Ge, at the two atoms of one dimer (bare Ge and bare Ge)"}, {"series": "dissociative adsorption, as the reaction changes (crystal: Ge; face: (001)-2×1; cover of the other sites: none; strain: strained by +1.5% in its plane; at the two atoms of one dimer (bare Ge and bare Ge))", "what_changes": "the reaction", "here": "SiH₂Cl₂(g) → SiHCl₂* + H*"}], "method": {"slab": "The slab has 7 atomic layers, and was built, before its strain, at the bulk's r²SCAN+rVV10 lattice constants. Its lowest two layers are held, as is the underside's ending of H. The top's reconstruction and cover were chosen, and weren't tested against others. For this record DFT relaxed all but the 64 held atoms of the slab's 144 (Ge₁₁₂H₃₂), in a periodic cell of 16.24 by 16.24 Å at 90° (2.64 nm²) that is 27.5 Å high.", "dft": "Plane-wave PAW DFT in our DFT code, with a cutoff of 510 eV (around which the plane waves fade out), the single k-point (0.25, 0.25), Gaussian smearing of 0.02 eV and a dipole correction. Each gas is one molecule in a box, at the same cutoff. Structures were converged on r²SCAN+rVV10's own forces, to 0.03 eV/Å unless a doubt says otherwise, by our optimiser, in which a learned potential only chooses the next point. Each energy is then a single point with a search for lower electronic states, magnetic ones included. The values in HSE06-D3(BJ), rev-vdW-DF2 and RPBE are such single points on r²SCAN+rVV10's structures, and not those methods' own minima or saddles. RPBE has no dispersion term, so can put a state that dispersion binds, as it does a large adsorbed molecule, far too high.", "search": "Paths were searched with the potential PET-MAD (PET-MAD-S 1.6, learned from r²SCAN without spin), with D3(BJ) added. From 2 choices of reacting atoms it relaxed 212 poses with the bonds half made, tried to climb from 28 of them to saddles, and drove the bonds from 20 other starts, and found 22 paths, repeats included. Some of those tries were on this slab with its other bare atoms of group IV capped by H, since the potential can let them catch the fragments. A saddle from there was only a first guess on the bare slab. 4 of the lowest paths were then tried in DFT. The record gives one that runs downhill from the gas if there is one, and otherwise the lowest, preferring those without side reactions. Each saddle has a negative curvature in DFT, and was followed down on both sides. A lower path, or another reaction altogether, may exist. Any barrier between the gas and the path's start wasn't searched for in DFT.", "zero_point_terms": "They are harmonic, from the vibrations of 11 atoms at and around the reacting bonds, with all the others held. Each is for r²SCAN+rVV10's own states, and needn't suit a method whose value is between others.", "warnings": "The optimiser's points go through the program's interface for dynamics, which can warn of a trajectory's energy whenever the search jumps to an unrelated structure. A real change of electronic state at a given structure shows against its single point, and is then listed as a doubt."}, "known_errors": ["This sort of step missed our check against measurements. Against 3 measured activation energies of hydrides' and HCl's sticking on Si(001) and Ge(001), with zero-point terms added and the lowest of our mechanisms for each, r²SCAN+rVV10 was off by 0.33 eV on average (98% of their mean size), and too low in each. On the same structures the error was 0.26 eV (77%) in HSE06-D3(BJ), 0.21 eV (62%) in rev-vdW-DF2, 0.19 eV (57%) in RPBE. An apparent activation energy of sticking is only a rough measure of the saddle's energy from the gas.", "In 94 random steps of this kind, a second search with two to four times the tries found a path more than 0.1 eV lower, or one with no barrier, in 6, where barriers averaged 1.0 eV. Six slower ones hadn't ended, and neither search can find a mechanism that wasn't among its routes.", "On our structures, mostly of non-metals, VASP's single points repeated 133 of r²SCAN+rVV10's barriers to 0.008 eV on average (1% of their mean size), and 159 reaction energies to 0.012 eV (1%). A finer k-mesh moved such values by under 0.01 eV on average (under 1%), and by 0.17 eV at most.", "Energies are electronic ones, extrapolated to no smearing, with no zero-point, thermal or entropy terms and no spin–orbit coupling. They hold for this slab and coverage, and the slab's size wasn't varied for this case."], "reacting_bonds": {"site_and_mechanism": "SiHCl₂ goes to a surface Ge atom and H to the other", "bonds_to_form": ["Si145–Ge12", "H148–Ge11"], "bonds_to_break": ["Si145–H148"]}, "outcome": "One saddle was found on the path.", "values": [{"quantity": "barrier", "definition": "The energy of the saddle less that of the adsorbed complex. The path itself starts 0.21 eV above the latter, and no barrier between those two was calculated.", "eV": {"HSE06-D3(BJ)": 0.68, "rev-vdW-DF2": 0.63, "RPBE": 0.33}, "zero_point_term_to_add_eV": {"r²SCAN+rVV10": -0.05}}, {"quantity": "saddle's energy from the gas", "definition": "The energy of the saddle less that of the reactants apart. It's negative where the saddle lies below the gas's level.", "eV": {"r²SCAN+rVV10": 0.01, "HSE06-D3(BJ)": -0.04, "rev-vdW-DF2": 0.17, "RPBE": 0.68}, "agreement": "The slab's 3 methods with dispersion disagree on the sign, and span 0.21 eV.", "zero_point_term_to_add_eV": {"r²SCAN+rVV10": -0.04}}, {"quantity": "reverse barrier", "definition": "The energy of the saddle less that of the path's end.", "eV": {"r²SCAN+rVV10": 1.71, "HSE06-D3(BJ)": 1.76, "rev-vdW-DF2": 1.49, "RPBE": 1.52}, "agreement": "The slab's 3 methods with dispersion span 0.27 eV, or 16% of r²SCAN+rVV10's value.", "zero_point_term_to_add_eV": {"r²SCAN+rVV10": -0.04}}, {"quantity": "largest rise", "definition": "Each method's own largest rise from one state to a later one, between the reactants and the products, among the states that it calculated. In r²SCAN+rVV10 it's from the adsorbed complex to the saddle.", "eV": {"HSE06-D3(BJ)": 0.68, "rev-vdW-DF2": 0.63, "RPBE": 0.68}, "zero_point_term_to_add_eV": {"r²SCAN+rVV10": -0.05}}, {"quantity": "adsorption energy", "definition": "The energy of the adsorbed complex less that of the reactants apart. It's negative where the gas binds, before it reacts. Only places near the reacting sites were searched.", "eV": {"r²SCAN+rVV10": -0.55, "HSE06-D3(BJ)": -0.72, "rev-vdW-DF2": -0.46, "RPBE": 0.35}, "agreement": "The slab's 3 methods with dispersion agree on the sign, and span 0.26 eV, or 47% of r²SCAN+rVV10's value. RPBE, without dispersion, has the opposite sign to r²SCAN+rVV10.", "zero_point_term_to_add_eV": {"r²SCAN+rVV10": 0.01}}, {"quantity": "reaction energy", "definition": "The energy of the path's end less that of the reactants apart. It's negative where the step releases energy. The product is the minimum in which this path ends, and may not be the lowest.", "eV": {"r²SCAN+rVV10": -1.69, "HSE06-D3(BJ)": -1.8, "rev-vdW-DF2": -1.33, "RPBE": -0.83}, "agreement": "The slab's 3 methods with dispersion agree on the sign, and span 0.47 eV, or 28% of r²SCAN+rVV10's value. RPBE, without dispersion, has the same sign as r²SCAN+rVV10.", "zero_point_term_to_add_eV": {"r²SCAN+rVV10": 0.0}}, {"quantity": "reaction energy to the lowest product found", "definition": "The same equation's energy, to the lowest product of a separate search over sites and conformers, which a learned potential proposed and DFT relaxed. No path to that product was calculated. This case's series take this value. Its route or site, before it relaxed: SiHCl₂ goes to a surface Ge atom and H to the other. In it Ge11 is bonded to H148, Ge23, Ge27 and Ge12; Ge12 is bonded to Si145, Ge28, Ge24 and Ge11; Si145 is bonded to H149, Cl146, Cl147 and Ge12; H148 is bonded to Ge11. It's the lower of the two in r²SCAN+rVV10, but in RPBE the product of the plain reaction energy lies lower.", "eV": {"r²SCAN+rVV10": -1.77, "HSE06-D3(BJ)": -1.89, "rev-vdW-DF2": -1.4, "RPBE": -0.78}, "agreement": "The slab's 3 methods with dispersion agree on the sign, and span 0.49 eV, or 28% of r²SCAN+rVV10's value. RPBE, without dispersion, has the same sign as r²SCAN+rVV10."}], "rate_constants": {"about": "log₁₀ of rates in s⁻¹ over one saddle at one site, by harmonic transition-state theory. Each takes its method's energies, and r²SCAN+rVV10's quantum vibrations of the atoms that the zero-point terms cover, with those under 50 cm⁻¹ raised to that. The spread is that of the methods with dispersion. It isn't the whole error, since tunnelling, other paths, anharmonic motion and the other atoms' entropy are left out. None is given where a barrier is too low for the theory, or from a molecule that the method binds by under 3kT. They haven't been checked against measurements, and aren't rates of growth or etching.", "tables": [{"of": "From the gas over the saddle. It's for a free site and an ideal gas at 1 Torr, and holds while adsorbed molecules mostly desorb again. None is given where they would mostly fill the site.", "rates": [{"celsius": 300, "log10_per_second": {"r²SCAN+rVV10": 0.6, "HSE06-D3(BJ)": 1.1, "rev-vdW-DF2": -0.7, "RPBE": -5.3}, "spread_in_decades": 1.8}, {"celsius": 400, "log10_per_second": {"r²SCAN+rVV10": 0.7, "HSE06-D3(BJ)": 1.1, "rev-vdW-DF2": -0.4, "RPBE": -4.3}, "spread_in_decades": 1.5}, {"celsius": 500, "log10_per_second": {"r²SCAN+rVV10": 0.8, "HSE06-D3(BJ)": 1.1, "rev-vdW-DF2": -0.2, "RPBE": -3.6}, "spread_in_decades": 1.3}]}, {"of": "From the adsorbed complex over the saddle. The molecule can desorb instead, so this doesn't rank gases by how readily they react.", "rates": [{"celsius": 300, "log10_per_second": {"r²SCAN+rVV10": 7.4, "HSE06-D3(BJ)": 6.4, "rev-vdW-DF2": 6.9, "RPBE": null}, "spread_in_decades": 1.0}, {"celsius": 400, "log10_per_second": {"r²SCAN+rVV10": 8.1, "HSE06-D3(BJ)": 7.3, "rev-vdW-DF2": 7.7, "RPBE": null}, "spread_in_decades": 0.8}, {"celsius": 500, "log10_per_second": {"r²SCAN+rVV10": 8.6, "HSE06-D3(BJ)": 7.9, "rev-vdW-DF2": 8.2, "RPBE": null}, "spread_in_decades": 0.7}]}, {"of": "Backwards from the path's end over the saddle.", "rates": [{"celsius": 300, "log10_per_second": {"r²SCAN+rVV10": -1.9, "HSE06-D3(BJ)": -2.4, "rev-vdW-DF2": 0.0, "RPBE": -0.2}, "spread_in_decades": 2.4}, {"celsius": 400, "log10_per_second": {"r²SCAN+rVV10": 0.3, "HSE06-D3(BJ)": -0.1, "rev-vdW-DF2": 1.9, "RPBE": 1.7}, "spread_in_decades": 2.0}, {"celsius": 500, "log10_per_second": {"r²SCAN+rVV10": 1.9, "HSE06-D3(BJ)": 1.6, "rev-vdW-DF2": 3.3, "RPBE": 3.2}, "spread_in_decades": 1.7}]}]}, "states": {"about": "All of these are r²SCAN+rVV10's, unless a key names another method. An atom's number is its place in the cell, and a bonded neighbour is any atom within about 1.3 times the sum of the covalent radii, which at a saddle can be a mere contact. Energies count from the surface before the step, with any arriving gas far away. An imaginary wavenumber is from DFT's curvature along a direction that the optimiser's model gave, so its size is a lower limit. Stiff vibrations are the harmonic ones above 1300 cm⁻¹, of the atoms around the reacting bonds alone. Bader's charges are left out where their basins were doubtful, and on a slab with covalent bonds between like atoms, where their signs can mislead. Löwdin's are on another scale, and are too positive by the electrons that their orbitals miss, as their mean shows. A slab's gap and edges are those of the whole thin slab at its k-points, surface states and underside included, so they aren't the material's own. Those points omit Γ, so they can overstate even the slab's gap, and serve only to compare states. Where a molecule has no bound empty level, its LUMO is a state of its box. The dipole is the whole cell's, and is positive where its positive end is on top.", "in_order": [{"state": "the surface before the step", "is": "a minimum", "bonded_neighbours_Å": {"Ge11": "Ge23 2.46, Ge27 2.46, Ge12 2.54", "Ge12": "Ge11 2.54, Ge24 2.54, Ge28 2.54"}, "loewdin_charges_e": {"Ge11": 0.2, "Ge12": -0.09, "mean of all atoms": 0.03}, "gap_eV": {"r²SCAN+rVV10": 0.62, "HSE06-D3(BJ)": 0.96}, "band_edges_from_the_vacuum_eV": {"r²SCAN+rVV10": {"highest_filled": -5.13, "lowest_empty": -4.51}, "HSE06-D3(BJ)": {"highest_filled": -5.22, "lowest_empty": -4.25}}, "dipole_e_Å": -0.1}, {"state": "the arriving gas", "is": "a molecule of SiH₂Cl₂", "lengths_Å": {"Si145–H148": 1.47}, "stiff_vibrations_per_cm": [2268, 2280], "bonded_neighbours_Å": {"Si145": "H148 1.47, H149 1.47, Cl146 2.04, Cl147 2.04", "H148": "Si145 1.47"}, "loewdin_charges_e": {"Si145": 0.97, "H148": -0.08, "mean of all atoms": 0.07}, "homo_lumo_gap_eV": {"r²SCAN+rVV10": 7.38, "HSE06-D3(BJ)": 8.03}}, {"state": "the adsorbed complex", "is": "a minimum off the path, the lowest that was found with the gas whole, which may lie at another site", "energy_eV": -0.55, "lengths_Å": {"Si145–H148": 1.47, "Cl147–Ge11": 2.76, "Si145–Ge10": 3.24}, "stiff_vibrations_per_cm": [2257, 2304], "bonded_neighbours_Å": {"Ge10": "Ge9 2.52, Ge22 2.54, Ge26 2.54", "Ge11": "Ge23 2.48, Ge27 2.48, Ge12 2.56, Cl147 2.76", "Si145": "H148 1.47, H149 1.47, Cl146 2.04, Cl147 2.11", "Cl147": "Si145 2.11, Ge11 2.76", "H148": "Si145 1.47"}, "loewdin_charges_e": {"Ge10": -0.14, "Ge11": 0.2, "Si145": 0.89, "Cl147": -0.16, "H148": -0.05, "mean of all atoms": 0.03}, "gap_eV": {"r²SCAN+rVV10": 0.63, "HSE06-D3(BJ)": 0.97}, "dipole_e_Å": 0.03, "other_bonds_since_the_reactants": "Ge11–Cl147 formed"}, {"state": "the path's start", "is": "a minimum", "energy_eV": -0.34, "lengths_Å": {"Si145–Ge12": 3.84, "H148–Ge11": 2.02, "Si145–H148": 1.51}}, {"state": "the saddle", "is": "a saddle", "energy_eV": 0.01, "lengths_Å": {"Si145–Ge12": 2.69, "H148–Ge11": 1.77, "Si145–H148": 1.64}, "angles_deg": {"H148–Si145–Ge12": 77, "Si145–H148–Ge11": 130}, "imaginary_wavenumber_per_cm": 75, "stiff_vibrations_per_cm": [1383, 2211], "bonded_neighbours_Å": {"Ge11": "H148 1.77, Ge23 2.47, Ge27 2.48, Ge12 2.52", "Ge12": "Ge28 2.49, Ge24 2.49, Ge11 2.52, Si145 2.69", "Si145": "H149 1.48, H148 1.64, Cl146 2.06, Cl147 2.10, Ge12 2.69", "H148": "Si145 1.64, Ge11 1.77"}, "loewdin_charges_e": {"Ge11": 0.16, "Ge12": -0.11, "Si145": 0.89, "H148": -0.08, "mean of all atoms": 0.03}, "gap_eV": {"r²SCAN+rVV10": 0.69, "HSE06-D3(BJ)": 1.03}, "dipole_e_Å": -0.41}, {"state": "the path's end", "is": "a minimum", "energy_eV": -1.69, "lengths_Å": {"Si145–Ge12": 2.36, "H148–Ge11": 1.54, "Si145–H148": 3.83}, "stiff_vibrations_per_cm": [2043, 2214], "bonded_neighbours_Å": {"Ge11": "H148 1.54, Ge23 2.48, Ge27 2.48, Ge12 2.51", "Ge12": "Si145 2.36, Ge24 2.47, Ge28 2.47, Ge11 2.51", "Si145": "H149 1.48, Cl146 2.06, Cl147 2.06, Ge12 2.36", "H148": "Ge11 1.54"}, "loewdin_charges_e": {"Ge11": 0.09, "Ge12": -0.04, "Si145": 0.82, "H148": -0.01, "mean of all atoms": 0.03}, "gap_eV": {"r²SCAN+rVV10": 0.66, "HSE06-D3(BJ)": 1.0}, "dipole_e_Å": -0.26}]}, "structures": {"about": "Positions in Å of the reacting groups and the atoms that hold them, with the vacuum along +z. The slab is periodic in its plane, so two bonded atoms may be printed a cell apart. The minima and saddles are r²SCAN+rVV10's.", "the path's start": "Ge11 9.08 8.12 14.84; Ge12 11.53 8.12 15.64; Ge23 8.23 5.96 14.00; Ge24 12.07 6.22 14.03; Ge27 8.22 10.29 14.03; Ge28 12.07 10.02 14.04; Si145 8.57 7.75 18.07; Cl146 9.19 9.52 18.84; Cl147 6.89 7.07 18.99; H148 8.16 8.02 16.63; H149 9.64 6.74 18.13", "the saddle": "Ge11 8.98 8.12 14.87; Ge12 11.45 8.12 15.37; Ge23 8.21 5.93 14.01; Ge24 12.09 6.14 14.00; Ge27 8.21 10.32 14.02; Ge28 12.09 10.10 14.00; Si145 10.16 8.16 17.73; Cl146 10.91 10.04 18.12; Cl147 8.63 8.02 19.16; H148 8.93 8.11 16.64; H149 10.96 6.99 18.15", "the path's end": "Ge11 8.82 8.12 15.17; Ge12 11.33 8.12 15.16; Ge23 8.25 6.00 14.04; Ge24 12.07 6.10 13.95; Ge27 8.25 10.24 14.04; Ge28 12.07 10.14 13.95; Si145 12.20 8.10 17.35; Cl146 11.53 9.77 18.34; Cl147 11.52 6.41 18.30; H148 8.43 8.12 16.66; H149 13.67 8.09 17.44"}, "run_times": ["relaxations with the learned potential PET-MAD and D3(BJ) (144 atoms): 37 s on 8 vCPUs (AMD EPYC).", "r²SCAN+rVV10 relaxation in our DFT code, with the learned potential PET-MAD choosing the steps, 9 runs (144 to 149 atoms): 73 to 317 s each on 16 vCPUs (AMD EPYC, Intel Xeon).", "r²SCAN+rVV10 single point in our DFT code, with a search for lower electronic states, 12 runs (144 to 149 atoms): 164 to 498 s each on 16 vCPUs (AMD EPYC, Intel Xeon, Intel Xeon 6975P-C).", "search for the step's paths with the learned potential PET-MAD and D3(BJ), 2 runs (149 to 163 atoms): 2,154 to 2,559 s each on 16 vCPUs (AMD EPYC, Intel Xeon).", "r²SCAN+rVV10 relaxation of a molecule in our DFT code, with the learned potential PET-MAD choosing the steps (5 atoms): 17 s on 8 vCPUs (AMD EPYC).", "r²SCAN+rVV10 single point of a molecule in our DFT code, with a search for lower electronic states (5 atoms): 21 s on 8 vCPUs (AMD EPYC).", "r²SCAN+rVV10 search for saddles and their ends in our DFT code, with the learned potential PET-MAD choosing the steps (149 atoms): 3,950 s on 16 vCPUs (AMD EPYC).", "search for the lowest product with the learned potential PET-MAD and D3(BJ) (149 atoms): 293 s on 16 vCPUs (AMD EPYC).", "rev-vdW-DF2 single point in our DFT code, with a search for lower electronic states, 2 runs (144 to 149 atoms): 175 to 206 s each on 16 vCPUs (AMD EPYC).", "RPBE single point in our DFT code, with a search for lower electronic states, 2 runs (144 to 149 atoms): 187 to 241 s each on 16 vCPUs (AMD EPYC, Intel Xeon).", "HSE06-D3(BJ) single point in our DFT code, with a search for lower electronic states (149 atoms): 40 s on one H100.", "rev-vdW-DF2 single point of a molecule in our DFT code, with a search for lower electronic states (5 atoms): 11 s on 8 vCPUs (AMD EPYC).", "RPBE single point of a molecule in our DFT code, with a search for lower electronic states (5 atoms): 7 s on 8 vCPUs (AMD EPYC).", "HSE06-D3(BJ) single point of a molecule in our DFT code, with a search for lower electronic states (5 atoms): 16 s on 8 vCPUs (AMD EPYC).", "HSE06-D3(BJ) single point in our DFT code, with a search for lower electronic states (144 atoms): 34 s on one H200.", "rev-vdW-DF2 single points on 3 structures in our DFT code, with a search for lower electronic states (149 atoms): 569 s on 16 vCPUs (AMD EPYC).", "RPBE single points on 3 structures in our DFT code, with a search for lower electronic states (149 atoms): 502 s on 16 vCPUs (AMD EPYC).", "HSE06-D3(BJ) single points on 3 structures in our DFT code, with a search for lower electronic states (149 atoms): 120 s on one H100.", "r²SCAN+rVV10 force constants by finite differences in our DFT code, 4 runs (144 to 149 atoms): 1,102 to 2,949 s each on 16 vCPUs (AMD EPYC, Intel Xeon).", "r²SCAN+rVV10 force constants by finite differences in our DFT code (5 atoms): 58 s on 8 vCPUs (AMD EPYC)."]}